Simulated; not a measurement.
{"material": "amorphous SiO₂/largely crystalline HfO₂ with an oxide layer of 75% Ta and 25% V", "family": "dipole layers between amorphous silica and largely crystalline hafnia", "design": {"dopant": "Ta", "codopant": "V", "share": 25}, "added_cations_1e14_per_cm2": {"Ta": 5.44, "V": 1.81}, "method": "Learned potentials made this structure. NEP89 quenched the two films, and PET-MAD relaxed them, and then, with every mass set to 25 u, melted the middle of the stack at 5000 K, held it at 3200 K for 4.5 ps, cooled it to 1400 K in 9 ps and then to 100 K, and relaxed it. r²SCAN at 500 eV (PAW, Γ point, dipole correction) then relaxed it for up to 12 steps, towards 0.12 eV/Å. Atoms tagged 0 stayed where the potentials put them, and those tagged 2 moved as one body. The undoped stacks' and crystalline oxides' values were calculated beforehand in the DFT code, with the same PAW files. A threshold shift is the vacuum step of a blank, which is the same stack with a layer of HfO₂, less this stack's.", "check_against_measurements": "This method missed its check: for six elements, differences between mean shifts were 0.32 V off, where 0.25 was allowed and predicting no change gives 0.44. That supports a large change's direction, and not its size. The other quantities are unchecked. No measured shift was compared for V.", "limits": "There is no silicon channel, gate metal or fixed charge, and the layer was put at the interface by hand. The potentials have no explicit long-range electrostatics. PET-MAD's energies favour large dipoles more than r²SCAN's do, so it probably exaggerates differences between layers. The slab's free faces can set its gap. The melt's height is fixed by an assumed volume for each oxide, which the added thickness mostly repeats.", "note": "This is one small glass. Its step scatters from glass to glass by 0.6 to 1.2 V, depending on the layer, so only the mean of many is a prediction. A state's shares are as the DFT code divides it among the atoms, and another division would give other shares.", "zero_of_the_shifts": "The blank only adds HfO₂ to HfO₂, which should shift nothing, yet its vacuum step lies 0.26 ± 0.05 V from that of the stack with no layer, for an unknown cause. So the zero of these shifts is unsure by about that much, and those from the blank were mostly more negative than the measured ones. This layer's mean shift is negative from the blank and positive from the stack with no layer, so the calculation doesn't show which way it moves a threshold.", "threshold_shift_of_all_cells_V": {"mean": -0.199, "standard_error": 0.051, "cells": 126, "mean_from_the_stack_with_no_layer": 0.058}, "r2SCAN": {"vacuum_step_hafnia_less_silica_eV": -0.942, "slab_gap_eV": 2.226, "highest_filled_state_shares": {"O": 0.96, "Si": 0.0, "Hf": 0.04, "Ta": 0.0, "V": 0.0}, "lowest_empty_state_shares": {"O": 0.25, "Si": 0.0, "Hf": 0.02, "Ta": 0.02, "V": 0.72}, "threshold_shift_V": -0.026, "largest_force_left_eV_per_angstrom": 0.062, "dopants": {"Ta": {"effective_coordination_number": 4.71, "oxygen_bond_angstrom": 1.915, "share_of_its_oxygens_on_Si": 0.09, "share_of_its_oxygens_on_Hf": 0.61}, "V": {"effective_coordination_number": 4.06, "oxygen_bond_angstrom": 1.735, "share_of_its_oxygens_on_Si": 0.0, "share_of_its_oxygens_on_Hf": 0.78}}, "Si_O_Si_bridges": 46, "oxygens_on_one_Si": 4, "O_O_bonds": 0}, "structure_from_the_learned_potentials": {"cell_angstrom": [10.5, 10.5, 30.0], "elements": "O O O Si O O Si O O Si Si Si O O Si Si O Si O Si O Si Si Si O O Si O Si O O O Si Si O O Si O O Si O O Si O O O O O O O O O O Si O Si Si O O Si O O O O O O O O Si O O O O Hf Hf O O O O O O O O Hf Hf O O Hf O O O Hf O O O O Hf Hf O O O O Hf O Hf O O O Hf O Hf Hf O O O O O Hf Hf Hf O O O Hf Hf O O Hf O Hf O O O Hf O Hf O O O O Hf O Hf O O O Ta O Ta V Ta O Ta O O Ta O O O O Ta V O O O O O O O O O O", "tags": "0110111100111100010000100000110111010111101111010000110011100111100010102121122122212112121111111122221112222122121112211221221112222211211222111111111111111111111111111111", "positions_angstrom": [[9.99, 1.163, 5.451], [6.95, 0.889, 11.092], [4.558, 9.129, 13.347], [6.334, 0.602, 7.241], [10.318, 8.091, 9.363], [7.458, 5.308, 12.446], [7.946, 3.867, 11.921], [0.441, 9.243, 11.51], [8.33, 4.993, 7.944], [7.31, 4.896, 9.208], [0.064, 1.547, 9.262], [4.263, 8.762, 9.894], [8.388, 9.326, 10.515], [0.597, 2.614, 10.328], [10.016, 8.405, 7.832], [2.273, 7.023, 7.061], [2.165, 5.665, 6.163], [7.662, 6.671, 11.6], [5.89, 4.426, 8.528], [10.462, 2.546, 6.241], [2.137, 4.033, 8.233], [7.879, 7.685, 6.018], [3.249, 3.744, 11.709], [8.198, 4.75, 6.327], [9.816, 9.944, 7.331], [5.176, 10.099, 6.689], [4.969, 8.501, 6.911], [7.59, 0.715, 6.223], [6.613, 1.234, 12.622], [7.261, 6.296, 10.044], [8.616, 7.689, 7.456], [3.661, 2.38, 10.959], [0.396, 3.939, 11.18], [9.711, 8.455, 10.806], [2.608, 6.528, 8.586], [7.68, 3.752, 10.309], [9.007, 10.452, 6.006], [0.431, 5.672, 17.603], [3.315, 4.87, 10.544], [7.83, 0.226, 9.959], [2.52, 0.229, 11.748], [3.49, 7.952, 6.467], [5.217, 7.854, 12.606], [9.221, 7.157, 11.621], [9.068, 1.192, 9.68], [4.998, 1.173, 12.683], [8.546, 9.016, 5.254], [9.567, 3.911, 12.053], [6.987, 0.029, 8.606], [0.841, 7.789, 7.111], [8.214, 6.169, 5.484], [1.482, 3.083, 5.88], [4.638, 7.73, 11.073], [4.005, 0.845, 11.45], [6.249, 7.796, 6.173], [5.566, 3.624, 7.129], [2.212, 5.183, 9.386], [6.82, 7.826, 12.324], [1.065, 0.297, 9.435], [2.477, 4.132, 6.648], [10.492, 2.224, 7.823], [7.236, 2.733, 12.803], [4.635, 10.329, 10.316], [2.628, 8.844, 9.856], [4.794, 6.75, 13.713], [5.664, 2.043, 7.441], [4.088, 3.887, 6.5], [4.992, 8.235, 8.5], [1.669, 9.886, 10.642], [6.736, 4.058, 6.08], [0.769, 5.187, 10.194], [9.41, 3.754, 5.897], [3.56, 0.337, 22.732], [6.769, 0.359, 20.14], [2.148, 5.593, 23.217], [8.686, 0.577, 19.778], [9.65, 8.384, 18.327], [8.768, 2.095, 24.696], [8.77, 9.091, 24.698], [10.278, 3.095, 20.421], [1.032, 0.344, 22.931], [6.284, 3.845, 22.932], [0.71, 9.094, 24.743], [6.335, 7.192, 20.535], [10.064, 0.343, 24.324], [9.631, 10.168, 14.578], [2.51, 9.063, 21.06], [2.148, 9.093, 23.217], [0.345, 4.37, 14.849], [8.769, 5.595, 24.699], [7.304, 8.591, 15.99], [8.492, 3.725, 20.217], [4.794, 7.813, 19.404], [7.09, 5.222, 21.018], [2.232, 6.463, 14.042], [3.068, 0.154, 18.156], [3.13, 7.173, 20.462], [3.616, 8.006, 14.787], [8.812, 7.338, 22.739], [3.518, 9.091, 24.69], [8.812, 0.339, 22.74], [0.71, 2.094, 24.744], [2.822, 0.365, 20.245], [0.892, 10.293, 16.852], [5.876, 7.89, 17.374], [6.284, 0.346, 22.931], [3.559, 3.841, 22.733], [1.031, 3.843, 22.929], [4.812, 7.343, 24.318], [1.056, 0.91, 19.138], [7.4, 9.094, 23.224], [2.146, 2.094, 23.216], [1.652, 7.751, 19.069], [5.958, 2.094, 24.745], [2.454, 2.193, 21.112], [4.746, 5.931, 21.068], [6.364, 9.696, 18.431], [4.811, 0.342, 24.317], [10.064, 3.843, 24.323], [4.281, 4.348, 17.423], [4.987, 3.813, 19.222], [1.033, 7.343, 22.93], [6.285, 7.345, 22.933], [9.901, 10.389, 18.454], [4.812, 3.843, 24.318], [5.958, 5.593, 24.746], [4.611, 9.135, 16.385], [5.265, 4.025, 21.062], [1.807, 1.607, 15.301], [7.398, 2.095, 23.223], [3.517, 2.092, 24.687], [3.519, 5.595, 24.688], [0.712, 5.592, 24.743], [10.064, 7.343, 24.323], [3.108, 5.749, 18.635], [4.987, 0.441, 17.546], [3.561, 7.339, 22.732], [6.969, 2.427, 21.01], [8.467, 2.907, 15.658], [8.809, 3.842, 22.74], [7.399, 5.594, 23.225], [5.958, 9.096, 24.745], [1.558, 3.729, 20.242], [9.35, 5.576, 19.773], [7.273, 6.985, 18.743], [6.96, 9.021, 21.081], [2.025, 1.687, 17.354], [2.377, 3.246, 18.503], [0.922, 10.466, 15.03], [7.211, 2.527, 17.032], [9.772, 4.024, 16.35], [1.625, 3.841, 12.277], [2.207, 4.699, 14.264], [6.089, 3.659, 16.631], [2.038, 9.213, 14.359], [9.13, 6.589, 18.256], [2.43, 7.455, 16.489], [3.893, 2.149, 16.926], [6.499, 1.725, 18.397], [5.091, 6.166, 16.905], [7.84, 10.264, 15.432], [1.884, 6.66, 17.82], [4.739, 0.686, 19.928], [0.311, 2.697, 17.163], [8.749, 0.503, 16.959], [2.043, 5.52, 21.074], [7.258, 0.202, 13.658], [2.876, 4.516, 15.951], [8.374, 3.442, 18.196], [3.773, 4.062, 13.196], [6.423, 0.995, 16.03], [8.676, 5.669, 16.666]]}, "structure_after_r2SCAN": {"cell_angstrom": [10.5, 10.5, 30.0], "elements": "O O O Si O O Si O O Si Si Si O O Si Si O Si O Si O Si Si Si O O Si O Si O O O Si Si O O Si O O Si O O Si O O O O O O O O O O Si O Si Si O O Si O O O O O O O O Si O O O O Hf Hf O O O O O O O O Hf Hf O O Hf O O O Hf O O O O Hf Hf O O O O Hf O Hf O O O Hf O Hf Hf O O O O O Hf Hf Hf O O O Hf Hf O O Hf O Hf O O O Hf O Hf O O O O Hf O Hf O O O Ta O Ta V Ta O Ta O O Ta O O O O Ta V O O O O O O O O O O", "tags": "0110111100111100010000100000110111010111101111010000110011100111100010102121122122212112121111111122221112222122121112211221221112222211211222111111111111111111111111111111", "positions_angstrom": [[9.99, 1.163, 5.451], [6.954, 0.968, 11.032], [4.627, 9.126, 13.198], [6.334, 0.602, 7.241], [10.335, 8.129, 9.362], [7.566, 5.332, 12.441], [8.034, 3.882, 11.921], [0.466, 9.301, 11.508], [8.33, 4.993, 7.944], [7.31, 4.896, 9.208], [0.103, 1.551, 9.26], [4.289, 8.706, 9.913], [8.409, 9.36, 10.525], [0.648, 2.612, 10.323], [10.016, 8.405, 7.832], [2.273, 7.023, 7.061], [2.165, 5.665, 6.163], [7.743, 6.678, 11.567], [5.89, 4.426, 8.528], [10.462, 2.546, 6.241], [2.137, 4.033, 8.233], [7.879, 7.685, 6.018], [3.381, 3.692, 11.616], [8.198, 4.75, 6.327], [9.816, 9.944, 7.331], [5.176, 10.099, 6.689], [4.969, 8.501, 6.911], [7.59, 0.715, 6.223], [6.694, 1.256, 12.591], [7.295, 6.301, 10.028], [8.616, 7.689, 7.456], [3.791, 2.312, 10.9], [0.496, 3.919, 11.209], [9.742, 8.501, 10.805], [2.608, 6.528, 8.586], [7.731, 3.774, 10.314], [9.007, 10.452, 6.006], [0.787, 5.514, 17.502], [3.407, 4.819, 10.457], [7.85, 0.249, 9.943], [2.562, 0.259, 11.77], [3.49, 7.952, 6.467], [5.316, 7.834, 12.528], [9.295, 7.175, 11.595], [9.112, 1.187, 9.676], [5.079, 1.166, 12.715], [8.546, 9.016, 5.254], [9.658, 3.891, 12.068], [6.987, 0.029, 8.606], [0.841, 7.789, 7.111], [8.214, 6.169, 5.484], [1.482, 3.083, 5.88], [4.683, 7.614, 11.03], [4.093, 0.797, 11.481], [6.249, 7.796, 6.173], [5.566, 3.624, 7.129], [2.247, 5.176, 9.381], [6.906, 7.863, 12.236], [1.129, 0.314, 9.424], [2.477, 4.132, 6.648], [10.492, 2.224, 7.823], [7.313, 2.75, 12.8], [4.697, 10.246, 10.376], [2.658, 8.831, 9.908], [5.014, 6.772, 13.712], [5.664, 2.043, 7.441], [4.088, 3.887, 6.5], [4.992, 8.235, 8.5], [1.712, 9.914, 10.649], [6.736, 4.058, 6.08], [0.843, 5.189, 10.243], [9.41, 3.754, 5.897], [3.967, 0.238, 22.555], [7.171, 0.259, 19.972], [2.555, 5.495, 23.04], [9.08, 0.423, 19.603], [10.06, 8.329, 18.071], [9.175, 1.997, 24.519], [9.177, 8.992, 24.521], [10.68, 3.016, 20.252], [1.44, 0.246, 22.754], [6.691, 3.747, 22.755], [1.118, 8.996, 24.566], [6.719, 7.112, 20.37], [10.471, 0.245, 24.147], [9.921, 10.367, 14.351], [2.903, 8.982, 20.874], [2.556, 8.995, 23.04], [0.64, 4.34, 14.727], [9.176, 5.497, 24.522], [7.698, 8.568, 15.778], [8.906, 3.671, 20.075], [5.178, 7.747, 19.27], [7.478, 5.136, 20.847], [2.455, 6.451, 13.948], [3.417, 0.081, 17.932], [3.524, 7.077, 20.303], [3.819, 8.017, 14.742], [9.219, 7.24, 22.562], [3.926, 8.993, 24.513], [9.219, 0.241, 22.564], [1.117, 1.996, 24.568], [3.183, 0.27, 20.033], [1.203, 10.397, 16.572], [6.293, 7.837, 17.179], [6.692, 0.248, 22.754], [3.966, 3.742, 22.557], [1.438, 3.745, 22.752], [5.219, 7.245, 24.142], [1.432, 0.822, 18.951], [7.807, 8.996, 23.047], [2.554, 1.996, 23.039], [1.938, 7.572, 18.992], [6.365, 1.996, 24.568], [2.848, 2.084, 20.931], [5.139, 5.83, 20.896], [6.748, 9.616, 18.257], [5.218, 0.244, 24.14], [10.471, 3.745, 24.146], [4.659, 4.292, 17.272], [5.3, 3.704, 19.077], [1.44, 7.245, 22.754], [6.692, 7.247, 22.756], [10.286, 10.333, 18.234], [5.219, 3.745, 24.141], [6.366, 5.495, 24.569], [4.962, 9.057, 16.249], [5.663, 3.941, 20.898], [2.249, 1.666, 15.085], [7.806, 1.996, 23.046], [3.924, 1.994, 24.51], [3.926, 5.497, 24.511], [1.119, 5.494, 24.566], [10.471, 7.244, 24.146], [3.511, 5.692, 18.49], [5.349, 0.383, 17.422], [3.968, 7.241, 22.555], [7.379, 2.337, 20.833], [8.817, 2.846, 15.525], [9.216, 3.744, 22.564], [7.806, 5.496, 23.048], [6.365, 8.998, 24.568], [1.963, 3.634, 20.085], [9.725, 5.533, 19.652], [7.668, 6.949, 18.588], [7.358, 8.931, 20.915], [2.404, 1.657, 17.148], [2.739, 3.189, 18.328], [1.241, 10.597, 14.746], [7.587, 2.454, 16.902], [10.104, 3.973, 16.241], [1.781, 3.772, 12.238], [2.492, 4.692, 14.185], [6.485, 3.611, 16.528], [2.226, 9.178, 14.258], [9.521, 6.537, 18.118], [2.67, 7.447, 16.412], [4.289, 2.104, 16.767], [6.896, 1.652, 18.277], [5.49, 6.102, 16.791], [8.17, 10.271, 15.252], [2.22, 6.532, 17.711], [5.109, 0.568, 19.709], [0.68, 2.638, 16.99], [9.061, 0.471, 16.808], [2.451, 5.412, 20.914], [7.423, 0.18, 13.523], [3.198, 4.548, 15.867], [8.775, 3.381, 18.053], [3.997, 4.062, 13.049], [6.754, 0.982, 15.894], [9.028, 5.638, 16.539]]}, "run_times": ["melt and quench of 2 cells with the learned potential PET-MAD, 64 runs (172 atoms): 2,149 to 5,078 s each on 4 vCPUs (AMD EPYC, Intel Xeon).", "r²SCAN relaxation, 128 runs (172 atoms): 144 to 738 s each on 16 vCPUs (AMD EPYC, Intel Xeon).", "HSE06 single point, 4 runs (172 atoms): 580 to 1,245 s each on 16 vCPUs (AMD EPYC, Intel Xeon)."]}